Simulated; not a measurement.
{"subject": "Diffusion of Cl as an interstitial along the Σ3 (111)[1-10] symmetric tilt boundary of TiN (rock salt)", "series": ["Interstitials diffusing along the Σ3 (111)[1-10] symmetric tilt boundary of TiN (rock salt), in which the moving element changes", "Diffusion of Cl as an interstitial along grain boundaries of TiN (rock salt), in which the boundary changes"], "method": "Plane-wave PAW r²SCAN, at a cutoff of 510 eV, with no spin–orbit coupling, zero-point energy, tunnelling or entropy. The periodic cell has 180 sites and one defect, 9.0 Å from its images. Its size is fixed, as are the atoms at its second boundary, 12.3 Å away. The perfect crystal's cell has 128 sites, and meshes that are about as dense. The perfect crystal's lowest form was also relaxed in r²SCAN in a cell of 432 sites. That changes its lowest energy by -0.20 eV in r²SCAN, and the segregation energies count from there. PBEsol and RPBE take r²SCAN's change. The perfect crystal's barriers are still the smaller cell's. A learned potential proposed the defect's forms and the hops between them, some of several atoms at once, within about 4.5 Å of the boundary. An optimiser of ours then relaxed on r²SCAN's forces the forms that might be lowest, and the forms and saddles of the lowest routes, aiming at 0.03 eV/Å, on 6 k-points and with a Gaussian smearing of 0.25 eV. Those runs had no spin. For some lesser hop it found only a path that stays under the route's top, and no saddle. Hops in which atoms pass from site to site in a ring round the cell were left out. Each relaxed hop was traced from end to end, in steps that move no atom by more than about 1 Å, so a short one may have no points but its ends and its top. No frequencies were calculated. Each energy is a single point on 34 k-points, with a search for lower electronic states, extrapolated from a smearing of 0.15 eV. There the program solves a few k-points and interpolates to the rest, and the search's trials take a coarser mesh. The other methods are such single points on r²SCAN's deciding structures, on 34 k-points, scaled to their own volume of TiN: PBEsol (480 eV, lengths × 0.9931) and RPBE (480 eV, lengths × 1.01). Lengths, charges and moments are r²SCAN's. A route is a chain of hops that carries Cl on without end, at least partly along the named direction, and its migration barrier is its highest point over that defect's lowest form. Each migration barrier counts from the lowest state in its own cell, so where the boundary binds the mover it can have a higher one than the crystal and still carry more.", "known_errors": "In random cases without a gap, a second search, twice as hard and on another potential, changed the easiest direction's value by 0.03 eV on average (2% of the mean value), and by over 0.1 eV in 4 of 32, and the other direction's by 0.02 eV on average (1% of the mean value), and by over 0.1 eV in 3 of 32. In tests, mostly of metals' grain boundaries, a new search in a cell of about twice the area changed the easiest direction's value by 0.15 eV on average (8% of the mean value), and by over 0.1 eV in 7 of 12, and the other direction's by 0.13 eV on average (6% of the mean value), and by over 0.1 eV in 3 of 11. One ordered boundary or interface at 0 K isn't a real one, which is more disordered and has many routes. ", "lab_check": "Too few measurements could be compared to pass or fail our migration barriers in conducting compounds. The mean error of r²SCAN was 1.56 eV for 3 loosely measured activation energies of guests in films of TiN (205% of their size, with all of ours too high). Such measurements disagree widely, and a film may have open gaps between its grains.", "clean_boundary": {"method": "r²SCAN", "crystal": "rock salt", "sigma": 3, "disorientation_deg": 60.0, "energy_J_m2": 0.437, "excess_volume_A": 0.09, "roomiest_hole_radius_A": 1.84, "roomiest_hole_radius_in_the_bulk_A": 1.83, "repeat_in_coincidence_cells": 1, "found_by": "A search of 1,149 trials on interatomic potentials, ranked by the learned PET-MAD, varied the grains' slide, the boundary's number of atoms and its repeat, at the crystal's composition. r²SCAN relaxed the lowest candidates, and this is the lowest of those that ended soundly, or the simplest that ties with it."}, "doubts": ["Some of these results are doubtful; see the notes after them."], "in_the_perfect_crystal": [{"defect": "Cl as an interstitial", "searched": {"PET-MAD": {"starts": 22, "forms": 5, "paths": 377}, "r²SCAN": {"forms": 5, "paths": 12, "further_tops_looked_at": 3}}, "forms": [{"form": "A", "Cl": {"neighbours_A": {"Ti": [2.32, 2.32, 2.36, 2.36, 2.45, 2.45], "N": [2.36]}, "next_atom_beyond_those_A": 2.9, "Voronoi_volume_A3": 12.0, "Bader_charge_e": -0.83}, "antisites": ["Cl on N"], "atoms_between_sites": ["N"], "over_the_lowest_form_eV": {"r²SCAN": 0.0}}, {"form": "B", "Cl": {"neighbours_A": {"Ti": [2.35, 2.37, 2.37, 2.38, 2.4, 2.41]}, "next_atom_beyond_those_A": 2.68, "Voronoi_volume_A3": 12.4, "Bader_charge_e": -0.86}, "antisites": ["Cl on N"], "over_the_lowest_form_eV": {"r²SCAN": 0.08}}, {"form": "C", "Cl": {"neighbours_A": {"Ti": [2.24, 2.24, 2.24], "N": [2.24]}, "next_atom_beyond_those_A": 2.5, "Voronoi_volume_A3": 11.6, "Bader_charge_e": -0.81}, "antisites": ["Cl on N"], "atoms_between_sites": ["N"], "host_atoms_well_off_their_sites": 1, "over_the_lowest_form_eV": {"r²SCAN": 0.93}}, {"form": "D", "Cl": {"neighbours_A": {"N": [1.6]}, "next_atom_beyond_those_A": 2.19, "Voronoi_volume_A3": 10.2, "Bader_charge_e": -0.32}, "antisites": ["Cl on N"], "atoms_between_sites": ["N"], "host_atoms_well_off_their_sites": 1, "over_the_lowest_form_eV": {"r²SCAN": 2.29}}, {"form": "E", "Cl": {"neighbours_A": {"Ti": [2.16, 2.16, 2.16, 2.16], "N": [2.22, 2.22, 2.22, 2.22]}, "next_atom_beyond_those_A": 3.54, "Voronoi_volume_A3": 9.0, "Bader_charge_e": -0.62}, "over_the_lowest_form_eV": {"r²SCAN": 2.68}}], "main_hops": [{"hop": 1, "between_forms": ["A", "C"], "atoms_that_move_A": [["N", 1.31]], "N_at_the_top": {"neighbours_A": {"N": [1.73, 2.25, 2.25], "Ti": [1.86, 1.9, 1.9, 2.23], "Cl": [2.3]}, "next_atom_beyond_those_A": 3.21, "Voronoi_volume_A3": 7.3, "Bader_charge_e": -1.12}, "top_over_its_two_ends_eV": {"r²SCAN": [1.4, 0.48]}, "top_over_the_lowest_form_eV": {"r²SCAN": 1.4}}, {"hop": 2, "between_forms": ["C", "D"], "atoms_that_move_A": [["N", 0.88]], "N_at_the_top": {"neighbours_A": {"Cl": [1.7], "Ti": [1.94, 1.94, 1.94]}, "next_atom_beyond_those_A": 2.33, "Voronoi_volume_A3": 8.1, "Bader_charge_e": -1.13}, "top_over_its_two_ends_eV": {"r²SCAN": [1.38, 0.02]}, "top_over_the_lowest_form_eV": {"r²SCAN": 2.31}}, {"hop": 3, "between_forms": ["E", "D"], "atoms_that_move_A": [["Cl", 1.22]], "Cl_at_the_top": {"neighbours_A": {"N": [2.04, 2.36, 2.36, 2.36], "Ti": [2.14, 2.14, 2.14, 2.33]}, "next_atom_beyond_those_A": 3.09, "Voronoi_volume_A3": 9.8, "Bader_charge_e": -0.65}, "top_over_its_two_ends_eV": {"r²SCAN": [0.13, 0.53]}, "top_over_the_lowest_form_eV": {"r²SCAN": 2.81}}], "lowest_route_in_any_direction": {"hops_in_a_repeat": 8, "repeat_A": 3.0, "highest_hop": 3, "migration_barrier_eV": {"r²SCAN": 2.81, "PBEsol": 2.86, "RPBE": 2.58}}}], "at_the_boundary": [{"defect": "Cl as an interstitial", "searched": {"PET-MAD": {"starts": 54, "forms": 23, "paths": 1064}, "r²SCAN": {"forms": 7, "paths": 3, "further_tops_looked_at": 11}}, "forms": [{"form": "A", "Cl": {"height_A": 1.29, "neighbours_A": {"Ti": [2.34, 2.35, 2.36, 2.41, 2.46, 2.46], "N": [2.44]}, "next_atom_beyond_those_A": 2.76, "Voronoi_volume_A3": 12.3, "Bader_charge_e": -0.84}, "antisites": ["Cl on N"], "atoms_between_sites": ["N"], "host_atoms_well_off_their_sites": 1, "over_the_lowest_form_eV": {"r²SCAN": 0.0}}, {"form": "B", "Cl": {"height_A": 1.28, "neighbours_A": {"Ti": [2.36, 2.38, 2.38, 2.41, 2.41, 2.42], "N": [2.56, 2.56, 2.99, 2.99, 2.99, 2.99, 3.0, 3.0, 3.01, 3.01, 3.02]}, "next_atom_beyond_those_A": 3.65, "Voronoi_volume_A3": 12.4, "Bader_charge_e": -0.86}, "antisites": ["Cl on N"], "over_the_lowest_form_eV": {"r²SCAN": 0.07}}, {"form": "C", "Cl": {"height_A": 1.28, "neighbours_A": {"Ti": [2.31, 2.32, 2.35, 2.36, 2.45, 2.45], "N": [2.39, 2.65, 2.8]}, "next_atom_beyond_those_A": 2.93, "Voronoi_volume_A3": 11.7, "Bader_charge_e": -0.84}, "antisites": ["Cl on N"], "atoms_between_sites": ["N"], "over_the_lowest_form_eV": {"r²SCAN": 0.21}}, {"form": "D", "Cl": {"height_A": 0.43, "neighbours_A": {"Ti": [2.13, 2.13, 2.14, 2.23], "N": [2.24, 2.25, 2.25, 2.53, 2.53, 2.54]}, "next_atom_beyond_those_A": 2.96, "Voronoi_volume_A3": 9.0, "Bader_charge_e": -0.57}, "over_the_lowest_form_eV": {"r²SCAN": 2.22}}, {"form": "E", "Cl": {"height_A": 1.0, "neighbours_A": {"N": [1.62]}, "next_atom_beyond_those_A": 2.16, "Voronoi_volume_A3": 9.8, "Bader_charge_e": -0.36}, "atoms_between_sites": ["Cl", "N"], "host_atoms_well_off_their_sites": 1, "over_the_lowest_form_eV": {"r²SCAN": 2.44}}], "main_hops": [{"hop": 1, "between_forms": ["E", "D"], "atoms_that_move_A": [["Cl", 1.13]], "Cl_at_the_top": {"height_A": 0.85, "neighbours_A": {"N": [1.89, 2.4, 2.4, 2.46], "Ti": [2.14, 2.14, 2.18, 2.55]}, "next_atom_beyond_those_A": 3.02, "Voronoi_volume_A3": 10.0, "Bader_charge_e": -0.56}, "top_over_its_two_ends_eV": {"r²SCAN": [0.16, 0.38]}, "top_over_the_lowest_form_eV": {"r²SCAN": 2.6}}, {"hop": 2, "between_forms": ["C", "E"], "atoms_that_move_A": [["N", 1.66]], "N_at_the_top": {"height_A": 1.48, "neighbours_A": {"Cl": [1.89], "Ti": [1.91, 1.92, 1.93]}, "next_atom_beyond_those_A": 2.46, "Voronoi_volume_A3": 9.3, "Bader_charge_e": -1.28}, "top_over_its_two_ends_eV": {"r²SCAN": [2.39, 0.16]}, "top_over_the_lowest_form_eV": {"r²SCAN": 2.61}}], "lowest_route_along_[1-10]": {"hops_in_a_repeat": 6, "repeat_A": {"[1-10]": 1.5, "[11-2]": 2.59}, "highest_hop": 2, "migration_barrier_eV": {"r²SCAN": 2.61, "PBEsol": 2.29, "RPBE": 2.25}}, "lowest_route_along_[11-2]": {"hops_in_a_repeat": 6, "repeat_A": {"[1-10]": 1.5, "[11-2]": 2.59}, "highest_hop": 2, "migration_barrier_eV": {"r²SCAN": 2.61, "PBEsol": 2.29, "RPBE": 2.25}}}], "result": {"in the perfect crystal": {"migration_barrier_eV": {"r²SCAN": 2.81, "PBEsol": 2.86, "RPBE": 2.58}}, "along [1-10]": {"migration_barrier_eV": {"r²SCAN": 2.61, "PBEsol": 2.29, "RPBE": 2.25}}, "along [11-2]": {"migration_barrier_eV": {"r²SCAN": 2.61, "PBEsol": 2.29, "RPBE": 2.25}}, "segregation_energy_eV_negative_if_bound": {"r²SCAN": -1.0, "PBEsol": -0.61, "RPBE": -0.7}, "easiest_top_over_the_lowest_state_in_the_perfect_crystal_eV": {"r²SCAN": 1.6, "PBEsol": 1.68, "RPBE": 1.55}, "easiest_direction_less_the_perfect_crystal_eV": {"r²SCAN": -0.21, "PBEsol": -0.57, "RPBE": -0.33}, "agreement": "The methods agree on the sign. In r²SCAN, PBEsol and RPBE the migration barrier is lower along the boundary. They span 0.36 eV, or 63% of the largest.", "with_the_segregation_energy_counted": {"about": "That difference plus the segregation energy is the change in the activation energy of the flux that this defect carries, while it's dilute and in equilibrium with the perfect crystal. A strongly bound one soon fills its sites, and then gains less. Another defect may carry more.", "easiest_direction_less_the_perfect_crystal_eV": {"r²SCAN": -1.21, "PBEsol": -1.18, "RPBE": -1.03}, "agreement": "The methods agree on the sign. In r²SCAN, PBEsol and RPBE that flux has a lower activation energy along the boundary. They span 0.18 eV, or 15% of the largest."}, "log10_rates": {"about": "The common logarithm of (kT/h) exp(−E/kT), per second, with that migration barrier as E. The prefactor is assumed, and entropies and correlation are left out, so it may be off by a few powers of ten. It's for a defect that is already there.", "at_100_C": {"easiest direction": {"r²SCAN": -22.4, "PBEsol": -18.0, "RPBE": -17.5, "spread": 4.9}, "perfect crystal": {"r²SCAN": -25.1, "PBEsol": -25.7, "RPBE": -22.0, "spread": 3.7}}, "at_400_C": {"easiest direction": {"r²SCAN": -6.4, "PBEsol": -4.0, "RPBE": -3.7, "spread": 2.7}, "perfect crystal": {"r²SCAN": -7.9, "PBEsol": -8.3, "RPBE": -6.2, "spread": 2.1}}}}, "structures": {"of": "Cl as an interstitial, at the boundary, relaxed in r²SCAN", "cell_A": [[8.9778, 0.0, 0.0], [4.4889, 7.775, 0.0], [0.0, 0.0, 24.6156]], "boundary_at_z_A": 12.31, "symbols": "Ti N N Ti N N Ti N N Ti N N Ti N N Ti N N Ti N N Ti N N Ti N N Ti N Ti N Ti N Ti N Ti N Ti N Ti N Ti N Ti Ti N Ti N Ti N Ti N Ti N Ti N Ti N Ti N Ti Ti N Ti N Ti N Ti N Ti N Ti N Ti N Ti N Ti Ti N Ti N Ti N Ti N Ti N Ti N Ti N Ti N Ti Ti N Ti N Ti N Ti N Ti N Ti N Ti N Ti N Ti Ti N Ti N Ti N Ti N Ti N Ti N Ti N Ti N Ti Ti N Ti N Ti N Ti N Ti N Ti N Ti N Ti N Ti Ti N Ti N Ti N Ti N Ti N Ti N Ti N Ti N Ti Ti N Ti N Ti N Ti N Ti N Ti N Ti N Ti N Ti Cl", "lowest_form_A": [[3.74, 2.16, 0.0], [0.75, 0.43, 1.29], [0.75, 0.43, 23.32], [5.24, 4.75, 0.0], [2.24, 3.02, 1.29], [2.24, 3.02, 23.32], [6.73, 7.34, 0.0], [3.74, 5.62, 1.29], [3.74, 5.62, 23.32], [6.73, 2.16, 0.0], [3.74, 0.43, 1.29], [3.74, 0.43, 23.32], [8.23, 4.75, 0.0], [5.24, 3.02, 1.29], [5.24, 3.02, 23.32], [9.73, 7.34, 0.0], [6.73, 5.62, 1.29], [6.73, 5.62, 23.32], [9.73, 2.16, 0.0], [6.73, 0.43, 1.29], [6.73, 0.43, 23.32], [11.22, 4.75, 0.0], [8.23, 3.02, 1.29], [8.23, 3.02, 23.32], [12.72, 7.34, 0.0], [9.73, 5.62, 1.29], [9.73, 5.62, 23.32], [2.25, 1.3, 2.47], [3.75, 2.16, 3.69], [0.76, 0.42, 4.92], [2.25, 1.29, 6.12], [3.77, 2.14, 7.32], [0.75, 0.43, 8.57], [2.26, 1.49, 9.64], [3.75, 2.15, 10.99], [0.6, 0.52, 12.48], [3.74, 2.19, 13.66], [2.23, 1.31, 14.87], [0.72, 0.45, 16.09], [3.73, 2.17, 17.3], [2.24, 1.3, 18.5], [0.74, 0.44, 19.7], [3.74, 2.16, 20.93], [2.24, 1.3, 22.15], [3.74, 3.89, 2.47], [5.24, 4.75, 3.69], [2.25, 3.02, 4.9], [3.75, 3.88, 6.11], [5.26, 4.73, 7.32], [2.26, 3.06, 8.52], [3.76, 3.87, 9.8], [5.24, 4.75, 10.99], [2.27, 3.03, 12.32], [5.21, 4.74, 13.66], [3.73, 3.89, 14.83], [2.23, 3.03, 16.07], [5.22, 4.75, 17.3], [3.73, 3.89, 18.5], [2.24, 3.03, 19.7], [5.23, 4.75, 20.93], [3.74, 3.89, 22.15], [5.24, 6.48, 2.47], [6.74, 7.34, 3.68], [3.74, 5.61, 4.9], [5.24, 6.47, 6.12], [6.74, 7.34, 7.36], [3.71, 5.58, 8.52], [5.07, 6.37, 9.64], [8.18, 6.51, 12.75], [3.75, 5.59, 12.32], [6.48, 7.49, 13.77], [5.22, 6.49, 14.87], [3.72, 5.62, 16.07], [6.73, 7.34, 17.28], [5.24, 6.48, 18.5], [3.73, 5.62, 19.7], [6.73, 7.34, 20.93], [5.24, 6.48, 22.15], [5.24, 1.29, 2.47], [6.74, 2.16, 3.68], [3.74, 0.42, 4.92], [5.25, 1.29, 6.12], [6.75, 2.15, 7.35], [3.76, 0.42, 8.58], [5.25, 1.29, 9.81], [6.75, 2.15, 11.0], [3.97, 0.57, 12.41], [6.73, 2.16, 13.66], [5.24, 1.32, 14.88], [3.73, 0.42, 16.04], [6.73, 2.16, 17.31], [5.23, 1.3, 18.5], [3.73, 0.43, 19.7], [6.73, 2.16, 20.94], [5.24, 1.3, 22.15], [6.74, 3.89, 2.47], [8.23, 4.75, 3.69], [5.25, 3.02, 4.91], [6.74, 3.88, 6.12], [8.23, 4.74, 7.32], [5.25, 3.01, 8.57], [6.74, 3.88, 9.81], [8.26, 4.68, 10.97], [5.27, 3.0, 12.32], [8.22, 4.51, 13.73], [6.71, 3.87, 14.88], [5.22, 3.03, 16.08], [8.22, 4.76, 17.28], [6.73, 3.9, 18.5], [5.23, 3.03, 19.7], [8.23, 4.76, 20.93], [6.73, 3.89, 22.15], [8.23, 6.48, 2.47], [9.73, 7.34, 3.69], [6.74, 5.62, 4.92], [8.24, 6.47, 6.13], [9.73, 7.35, 7.32], [6.75, 5.6, 8.58], [8.42, 6.37, 9.67], [9.8, 7.35, 10.97], [6.72, 5.35, 12.41], [9.92, 7.47, 13.73], [8.21, 6.49, 14.67], [6.74, 5.63, 16.04], [9.71, 7.34, 17.28], [8.22, 6.48, 18.49], [6.73, 5.62, 19.7], [9.72, 7.34, 20.93], [8.23, 6.48, 22.15], [8.23, 1.29, 2.47], [9.73, 2.16, 3.69], [6.74, 0.44, 4.91], [8.23, 1.29, 6.12], [9.72, 2.15, 7.31], [6.75, 0.42, 8.58], [8.26, 1.28, 9.81], [9.75, 2.14, 11.02], [6.77, 0.45, 12.32], [9.71, 2.18, 13.66], [8.2, 1.31, 14.87], [6.73, 0.44, 16.08], [9.72, 2.17, 17.32], [8.22, 1.3, 18.5], [6.72, 0.43, 19.7], [9.72, 2.16, 20.94], [8.23, 1.3, 22.15], [9.73, 3.89, 2.48], [11.23, 4.75, 3.68], [8.23, 3.01, 4.91], [9.73, 3.88, 6.11], [11.23, 4.74, 7.38], [8.24, 3.01, 8.58], [9.74, 3.86, 9.82], [11.25, 4.73, 10.98], [8.23, 2.98, 12.32], [11.22, 4.75, 13.62], [9.71, 3.87, 14.84], [8.22, 3.02, 16.08], [11.22, 4.75, 17.3], [9.72, 3.9, 18.5], [8.22, 3.03, 19.7], [11.22, 4.75, 20.93], [9.72, 3.89, 22.15], [11.22, 6.47, 2.48], [12.72, 7.34, 3.69], [9.73, 5.61, 4.91], [11.23, 6.48, 6.11], [12.73, 7.35, 7.31], [9.78, 5.59, 8.53], [11.25, 6.48, 9.82], [12.74, 7.32, 11.02], [9.77, 5.59, 12.33], [12.69, 7.34, 13.66], [11.23, 6.5, 14.84], [9.7, 5.63, 16.03], [12.71, 7.34, 17.32], [11.21, 6.48, 18.5], [9.72, 5.62, 19.69], [12.72, 7.34, 20.93], [11.22, 6.48, 22.15], [2.2, -0.41, 11.02]], "top_of_the_easiest_route_A": [[3.74, 2.16, 0.0], [0.75, 0.43, 1.29], [0.75, 0.43, 23.32], [5.24, 4.75, 0.0], [2.24, 3.02, 1.29], [2.24, 3.02, 23.32], [6.73, 7.34, 0.0], [3.74, 5.62, 1.29], [3.74, 5.62, 23.32], [6.73, 2.16, 0.0], [3.74, 0.43, 1.29], [3.74, 0.43, 23.32], [8.23, 4.75, 0.0], [5.24, 3.02, 1.29], [5.24, 3.02, 23.32], [9.73, 7.34, 0.0], [6.73, 5.62, 1.29], [6.73, 5.62, 23.32], [9.73, 2.16, 0.0], [6.73, 0.43, 1.29], [6.73, 0.43, 23.32], [11.22, 4.75, 0.0], [8.23, 3.02, 1.29], [8.23, 3.02, 23.32], [12.72, 7.34, 0.0], [9.73, 5.62, 1.29], [9.73, 5.62, 23.32], [2.24, 1.29, 2.47], [3.74, 2.15, 3.68], [0.74, 0.43, 4.92], [2.23, 1.29, 6.12], [3.73, 2.15, 7.31], [0.74, 0.43, 8.58], [2.26, 1.39, 9.74], [3.76, 2.24, 11.03], [0.5, 0.68, 12.56], [3.76, 2.19, 13.65], [2.29, 1.3, 14.86], [0.76, 0.44, 16.07], [3.76, 2.17, 17.29], [2.26, 1.3, 18.5], [0.76, 0.43, 19.7], [3.75, 2.16, 20.93], [2.25, 1.3, 22.15], [3.74, 3.89, 2.47], [5.23, 4.75, 3.68], [2.24, 3.02, 4.9], [3.73, 3.87, 6.1], [5.23, 4.71, 7.3], [2.22, 3.04, 8.54], [3.72, 3.84, 9.8], [5.18, 4.59, 10.95], [2.26, 3.07, 12.32], [5.24, 4.72, 13.66], [3.77, 3.9, 14.81], [2.27, 3.04, 16.07], [5.24, 4.76, 17.3], [3.75, 3.89, 18.5], [2.26, 3.03, 19.7], [5.24, 4.75, 20.93], [3.74, 3.89, 22.15], [5.23, 6.48, 2.47], [6.73, 7.34, 3.68], [3.72, 5.61, 4.91], [5.23, 6.47, 6.11], [6.73, 7.34, 7.35], [3.65, 5.56, 8.49], [5.06, 6.37, 9.49], [7.39, 7.72, 10.82], [3.77, 5.63, 12.27], [6.79, 7.37, 13.67], [5.29, 6.51, 14.84], [3.76, 5.62, 16.05], [6.74, 7.35, 17.29], [5.25, 6.49, 18.5], [3.75, 5.62, 19.7], [6.74, 7.35, 20.94], [5.24, 6.48, 22.14], [5.23, 1.29, 2.47], [6.73, 2.16, 3.68], [3.73, 0.42, 4.92], [5.23, 1.29, 6.12], [6.73, 2.16, 7.35], [3.76, 0.44, 8.5], [5.23, 1.29, 9.79], [6.72, 2.15, 11.02], [3.86, 0.5, 12.41], [6.74, 2.16, 13.67], [5.26, 1.31, 14.86], [3.76, 0.44, 16.07], [6.75, 2.17, 17.29], [5.25, 1.3, 18.5], [3.75, 0.43, 19.71], [6.74, 2.16, 20.93], [5.24, 1.3, 22.15], [6.73, 3.89, 2.47], [8.22, 4.75, 3.68], [5.23, 3.02, 4.91], [6.73, 3.87, 6.12], [8.2, 4.75, 7.35], [5.22, 3.01, 8.57], [6.72, 3.89, 9.83], [8.22, 4.76, 11.03], [5.25, 2.99, 12.33], [8.31, 4.72, 13.7], [6.76, 3.86, 14.91], [5.24, 3.03, 16.07], [8.24, 4.76, 17.3], [6.74, 3.89, 18.5], [5.24, 3.03, 19.7], [8.24, 4.76, 20.93], [6.74, 3.89, 22.15], [8.23, 6.48, 2.47], [9.72, 7.34, 3.68], [6.73, 5.61, 4.92], [8.22, 6.47, 6.12], [9.72, 7.34, 7.31], [6.73, 5.6, 8.58], [8.32, 6.44, 9.74], [9.81, 7.32, 11.03], [6.83, 5.27, 12.56], [9.76, 7.34, 13.65], [8.26, 6.51, 14.86], [6.75, 5.62, 16.07], [9.74, 7.35, 17.29], [8.24, 6.49, 18.5], [6.74, 5.62, 19.7], [9.73, 7.35, 20.93], [8.23, 6.48, 22.15], [8.23, 1.3, 2.47], [9.72, 2.15, 3.69], [6.72, 0.43, 4.91], [8.22, 1.3, 6.12], [9.71, 2.14, 7.34], [6.72, 0.42, 8.57], [8.22, 1.28, 9.83], [9.73, 2.14, 11.03], [6.71, 0.45, 12.33], [9.74, 2.25, 13.7], [8.22, 1.33, 14.91], [6.74, 0.43, 16.07], [9.74, 2.17, 17.3], [8.24, 1.3, 18.5], [6.74, 0.43, 19.7], [9.73, 2.16, 20.93], [8.23, 1.3, 22.15], [9.72, 3.89, 2.48], [11.22, 4.75, 3.68], [8.22, 3.02, 4.92], [9.7, 3.87, 6.11], [11.2, 4.74, 7.34], [8.21, 3.01, 8.59], [9.7, 3.87, 9.81], [11.23, 4.75, 11.01], [8.21, 3.01, 12.34], [11.26, 4.77, 13.63], [9.75, 3.9, 14.86], [8.26, 3.04, 16.09], [11.24, 4.76, 17.3], [9.74, 3.89, 18.5], [8.24, 3.03, 19.71], [11.23, 4.76, 20.93], [9.73, 3.89, 22.15], [11.22, 6.48, 2.47], [12.71, 7.34, 3.68], [9.72, 5.61, 4.9], [11.2, 6.47, 6.1], [12.68, 7.36, 7.3], [9.73, 5.59, 8.54], [11.17, 6.48, 9.81], [12.55, 7.37, 10.95], [9.77, 5.6, 12.32], [12.7, 7.35, 13.66], [11.26, 6.5, 14.81], [9.75, 5.63, 16.07], [12.73, 7.34, 17.3], [11.23, 6.49, 18.5], [9.74, 5.62, 19.7], [12.72, 7.35, 20.93], [11.22, 6.48, 22.15], [1.36, -0.94, 11.46]]}, "notes_on_the_results": {"doubts": ["For Cl as an interstitial, at the boundary: its lowest form has an atom on another element's site, and might come apart. Such forms weren't sought systematically, so other cells may have one that was missed. In r²SCAN, at the relaxations' settings, it lies 2.18 eV under the lowest relaxed form with none, from which its barriers would be that much lower. The relaxed hops of its routes don't pass that form, so its barriers assume equilibrium between the forms, and leaving it may take more.", "For Cl as an interstitial, at the boundary: its route along [1-10] passes a form with an atom on another element's site, and such routes weren't sought systematically.", "For Cl as an interstitial, at the boundary: its route along [11-2] passes a form with an atom on another element's site, and such routes weren't sought systematically.", "For Cl as an interstitial, at the boundary: its lowest form also has N of the clean cell over 0.7 Å from any site, as when the guest pushes an atom aside or takes its place.", "For Cl as an interstitial, in the perfect crystal: its lowest form has an atom on another element's site, and might come apart. Such forms weren't sought systematically, so other cells may have one that was missed. In r²SCAN, at the relaxations' settings, it lies 2.63 eV under the lowest relaxed form with none, from which its barriers would be that much lower.", "For Cl as an interstitial, in the perfect crystal: its route in any direction passes a form with an atom on another element's site, and such routes weren't sought systematically.", "For Cl as an interstitial, in the perfect crystal: its lowest form also has N of the clean cell over 0.7 Å from any site, as when the guest pushes an atom aside or takes its place."]}, "run_times": ["search for forms and paths on the learned potential PET-MAD, 2 runs (181 atoms): 55 to 8,514 s each on 16 vCPUs (AMD EPYC, AMD EPYC 9755).", "r²SCAN relaxations of forms, paths and saddles in the DFT code, 11 runs (181 atoms): 11 to 142 s each on one H100.", "force constants on the learned potential PET-MAD, from which DFT's optimiser starts, 6 runs (181 atoms): 46 to 149 s each on 8 vCPUs (AMD EPYC, Intel Xeon).", "search for forms and paths on the learned potential PET-MAD, 24 runs (129 to 181 atoms): 3 to 3,845 s each on 8 vCPUs (AMD EPYC, Intel Xeon).", "r²SCAN single point, with a search for lower electronic states, in the DFT code, 18 runs (129 to 433 atoms): 29 to 138 s each on one H100.", "PBEsol stresses of the perfect crystal, for its lattice, in the DFT code (2 atoms): 5 s on 16 vCPUs (AMD EPYC).", "PBEsol single point, with a search for lower electronic states, in the DFT code, 5 runs (129 to 181 atoms): 21 to 30 s each on one H100.", "RPBE stresses of the perfect crystal, for its lattice, in the DFT code (2 atoms): 5 s on 16 vCPUs (AMD EPYC).", "RPBE single point, with a search for lower electronic states, in the DFT code, 5 runs (129 to 181 atoms): 19 to 38 s each on one H100.", "r²SCAN single point, with a search for lower electronic states, in the DFT code, 2 runs (128 to 180 atoms): 316 to 654 s each on 16 vCPUs (AMD EPYC).", "PBEsol single point, with a search for lower electronic states, in the DFT code, 2 runs (128 to 180 atoms): 151 to 348 s each on 16 vCPUs (AMD EPYC).", "RPBE single point, with a search for lower electronic states, in the DFT code, 2 runs (128 to 180 atoms): 141 to 411 s each on 16 vCPUs (AMD EPYC).", "r²SCAN relaxations of forms, paths and saddles in the DFT code, 20 runs (129 atoms): 232 to 2,541 s each on 8 vCPUs (AMD EPYC 9755).", "r²SCAN relaxation (129 atoms): 201 s on 8 vCPUs (AMD EPYC 9755).", "r²SCAN relaxation (433 atoms): 24 s on one H100."]}